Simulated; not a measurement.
{"formula": "NaTl2CeI6", "space_group": "R3", "property": "magnetic ground state among collinear orders", "method": {"name": "r²SCAN+U (U = 1 eV on Ce)", "program": "dft", "known_error": "On oxides and halides of Ce and uranium we have tested it on only two measured magnets, which are too few to give its error."}, "notes": ["The moments are spins alone, and a site's is that within a sphere whose radius is about 0.4 of its atom's shortest bond.", "The values with spin–orbit coupling rest on a further run, with no atom moved and the spins started along c. All the others leave it out. A small change in Ce's spin doesn't show that the coupling matters little.", "The electrons with a U may settle in several states, and this is the lowest that a search found in this cell. The moment on Ce is the spin alone, without the orbital moment, which opposes the spin and is usually larger.", "In our tests on UO₂, CeO₂ and CeF₃, the gap in r²SCAN+U was about 1 to 3 eV too narrow (against the measured gaps in Chen and Kaltsoyannis, J. Phys. Chem. C 126, 11426, 2022; Lukens et al., Chemical Science, 2023; and Itoh et al., Journal of Luminescence, 2009)."], "caution": "Some of these results are doubtful; see the notes after them.", "structure": {"cell": {"a": 8.524, "c": 21.623}, "sites": [["Na", "3a", 0, 0, 0], ["Tl", "3a", 0, 0, 0.2043], ["Tl", "3a", 0, 0, 0.7098], ["Ce", "3a", 0, 0, 0.5041], ["I", "9b", 0.004, 0.3987, 0.7587], ["I", "9b", 0.0182, 0.6201, 0.2598]], "relaxed_in": "r²SCAN+U (U = 1 eV on Ce)", "starting_structure": "a calculated one from the Alexandria database"}, "values": {"magnetic_order": "ferromagnetic", "kind_of_order_is_decided_in_this_method": false, "net_moment_μB_per_formula_unit": 1.0, "magnetisation_T": 0.026, "site_moments_μB": {"Ce": 1.03}, "with_spin_orbit": {"sizes_of_spin_moments_μB": {"Ce": 1.02}, "net_spin_moment_μB_per_formula_unit": 0.99}, "without_it_on_the_same_k_points": {"sizes_of_spin_moments_μB": {"Ce": 1.03}, "net_spin_moment_μB_per_formula_unit": 1.0}}, "ground_state": {"method": "r²SCAN+U", "program": "dft", "energy_above_hull_meV_per_atom": 31}, "notes_on_the_results": {"notes": ["The magnetic order is undecided, since the lowest states are too close to rank with confidence. One of them has opposed spins and no net moment, and the values are for another. The spins lie 8.5 Å or more apart and hardly couple, so they would be paramagnetic at all but the lowest temperatures.", "This is the lowest state found from five collinear starts. With the full k-points, and relaxed only where that promised a gain, the best other state, in which the share of Ce–Ce pairs that are opposed is none at 8.52 Å and all at 8.73 Å, lies within 0.1 meV per Ce of it."]}}